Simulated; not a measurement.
{"formula": "Fe3Rh2Pt3", "space_group": "Immm", "property": "plasma frequency and Fermi velocity", "method": {"name": "r²SCAN", "program": "The DFT code and BoltzTraP2 26.3.1", "known_error": "In our tests on 28 metals, its plasma frequencies missed the measured ones by 13% in the median and were mostly too high, most of all in the magnets Fe and FeSn, at 1.7 and 2.6 times the measured."}, "notes": ["BoltzTraP2 interpolated the bands from 6084 irreducible k-points. The sums over the Fermi surface are at 300 K, without spin–orbit coupling. The plasma frequency is Drude's, unscreened. All electrons are taken to have one mean free path λ, which isn't calculated. Correlations that make electrons heavier are left out.", "These are the figures of the magnetic order that is given, and can change much with that order.", "The remaining notes are on the crystal's structure and ground state.", "r²SCAN puts the magnetic metals Cr, Fe and Co too low in energy beside many of their compounds, so one that has been made can seem unstable, most of all where that element is among its competing phases.", "r²SCAN can give a metal moments that are too large, or that the real one lacks, and can choose the wrong order."], "values": {"plasma_frequency_eV": 4.13, "rms_fermi_velocity_1e5_m_per_s": 3.85, "resistivity_times_mean_free_path_1e-16_ohm_m2": 13.3, "lowest_plasma_frequency_eV": 3.67, "highest_plasma_frequency_eV": 4.4, "resistivity_times_mean_free_path_along_best_axis_1e-16_ohm_m2": 11.5, "resistivity_times_mean_free_path_along_worst_axis_1e-16_ohm_m2": 17.4, "spin_polarisation_of_current_percent": 23}, "structure": {"cell": {"a": 3.704, "b": 3.905, "c": 15.503}, "sites": [["Fe", "2a", 0, 0, 0], ["Fe", "4j", 0.5, 0, 0.3686], ["Rh", "4i", 0, 0, 0.2531], ["Pt", "2c", 0.5, 0.5, 0], ["Pt", "4j", 0.5, 0, 0.1227]], "relaxed_in": "r²SCAN", "starting_structure": "a calculated one from the Alexandria database"}, "ground_state": {"method": "r²SCAN", "program": "dft", "energy_above_hull_meV_per_atom": 39, "magnetic_order": "ferromagnetic"}, "notes_on_the_results": {"notes": ["The plasma frequency is 4.40 eV along a, 4.29 along b and 3.67 along c, with a root mean square of 4.13.", "The resistivity times λ is 11.5 × 10⁻¹⁶ Ω m² along a, 12.2 along b and 17.4 along c, with a harmonic mean of 13.3.", "The mean plasma frequency is 3.24 eV for the majority spin and 2.57 eV for the minority spin, which add in squares. In these sums the two spins have 0.20 and 0.42 states per eV and atom, with root-mean-square velocities of 5.32 and 2.91 × 10⁵ m/s. With one relaxation time, the current's spin polarisation is 23%, in favour of the majority spin."]}, "run_times": {"this_property": ["r²SCAN single point with band energies, 26 runs (8 atoms, 1,600 k-points, spin-polarised): from 29 s (bands at 394 k-points) to 46 s (bands at 320 k-points) on 16 vCPUs (AMD EPYC), summing to 16 min.", "BoltzTraP2, band interpolation and Boltzmann transport, 4 runs (8 atoms, 16 bands): from 9 s (128 irreducible k-points) to 37 s (1,972 irreducible k-points) on 4 vCPUs (AMD EPYC), summing to 75 s.", "BoltzTraP2, band interpolation and Boltzmann transport (8 atoms, 16 bands, 6,084 irreducible k-points): 2.0 min on 32 vCPUs (Intel Xeon).", "Together these used 5.5 vCPU-hours."]}}